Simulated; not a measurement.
{"formula": "Ca3Rh2In3", "space_group": "P-62m", "property": "relaxed structure and formation energy", "method": {"name": "r²SCAN", "program": "dft", "known_error": "On alloys and other crystals with few anions or none in our tests, it missed measured formation enthalpies by 0.05 eV per atom and volumes by 1.5% on average. Its competing phases and elements may have used any of our builds. Put on one zero, their energies agreed within 0.13 meV per atom in nine of ten, but about one magnetic run in fifty ended in another state."}, "notes": ["A learned potential took the relaxation's first steps, and DFT finished it. No distortion of lower symmetry was looked for, except any that an order of spins or orbitals brings, so the crystal may be unstable against one.", "The hull is built from a list of measured and predicted phases of these elements, in the same method. Most of those were relaxed by a learned potential and then loosely by DFT, which in a few left the potential's cell as it was.", "In our tests the cohesive energies of 22 transition metals missed by 0.4 eV per atom on average, and a compound carries its elements' errors in proportion.", "The states at the Fermi level are averaged over about 0.1 eV.", "The formation energy is relative to fcc Ca, fcc Rh and tetragonal In.", "Our list of phases has no other structure of this formula, so none was compared."], "values": {"formation_energy_eV_per_atom": -0.498, "energy_above_hull_meV_per_atom": 108, "cohesive_energy_eV_per_atom": 3.54, "band_gap_eV": 0.0, "states_at_fermi_level_per_eV_per_atom": 0.57, "unenhanced_sommerfeld_coefficient_mJ_per_K2_per_mol_of_atoms": 1.35, "density_g_per_cm3": 5.72, "volume_Å3_per_atom": 24.34, "magnetic_order": "none", "dimensions_of_bonding": 3, "is_polar": false, "nearest_neighbours_Å": {"Rh–In": 2.72, "Ca–Rh": 3.09}, "neighbours": {"Ca": "4 Rh at 3.09 Å, 6 In (2 at 3.28 and 4 at 3.35 Å) and 4 Ca at 3.78 Å", "Rh": "3 In at 2.72 Å and 6 Ca at 3.09 Å", "In": "2 Rh at 2.72 Å (99° apart), 2 In at 3.17 Å and 6 Ca (2 at 3.28 and 4 at 3.35 Å)"}, "lowest_mixture_of_other_formulas": [{"formula": "CaRhIn", "space_group": "Pnma", "share_of_atoms": 0.75, "formation_energy_eV_per_atom": -0.614, "structure_is_from": "the Materials Project"}, {"formula": "CaIn", "space_group": "I4/mmm", "share_of_atoms": 0.25, "formation_energy_eV_per_atom": -0.586, "structure_is_from": "the Materials Project"}], "energy_above_that_mixture_meV_per_atom": 108}, "structure": {"cell": {"a": 7.18, "c": 4.362}, "sites": [["Ca", "3f", 0.4048, 0, 0], ["Rh", "2d", "1/3", "2/3", 0.5], ["In", "3g", 0.7451, 0, 0.5]], "relaxed_in": "r²SCAN", "before_relaxation": {"source": "a calculated one from the Alexandria database", "space_group": "P-62m", "cell": {"a": 7.191, "c": 4.433}, "sites": [["Ca", "3f", 0.4064, 0, 0], ["Rh", "2d", "1/3", "2/3", 0.5], ["In", "3g", 0.7486, 0, 0.5]]}}, "notes_on_the_results": {"notes": ["No lower state came from starting with parallel or opposed spins."]}, "run_times": {"relaxation_and_ground_state": ["The learned potential PET-MAD, first guess at the structure, which DFT may not use (8 atoms): 13 s on 4 vCPUs (AMD EPYC).", "r²SCAN single point, 9 runs: from 14 s (8 atoms, 200 k-points, light settings) to 41 s (16 atoms, 100 k-points, spin-polarised, light settings) on 4 vCPUs (Intel Xeon), summing to 3.9 min.", "r²SCAN single point, 2 runs (16 atoms, 144 k-points, spin-polarised, light settings): 16 to 33 s each on 16 vCPUs.", "r²SCAN relaxation (8 atoms, 243 k-points, 7 steps): 58 s on 4 vCPUs (Intel Xeon).", "r²SCAN relaxation (8 atoms, 588 k-points, 5 steps): 18 s on 16 vCPUs (Intel Xeon).", "r²SCAN single point with band energies (8 atoms, 324 k-points, bands at 116 k-points): 33 s on 4 vCPUs (Intel Xeon).", "Together these used 40 vCPU-minutes."]}}